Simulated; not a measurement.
{"formula": "Fe3Sn", "space_group": "P6_3/mmc", "property": "thermal expansion", "method": {"name": "the quasi-harmonic approximation to first order (Grüneisen's relation), by finite displacements in r²SCAN", "program": "The DFT code for the forces and stresses, with our own scripts for the phonons and their sums", "known_error": "In our test of r²SCAN on 24 metals, mostly elements, the mean coefficient near 300 K was typically 10% from the measured one, and nine in ten were within 27%, while along an axis r²SCAN and PBEsol differed by up to 7 × 10⁻⁶/K in seven metals, and by 17 in a layered one."}, "notes": ["The phonons are frozen waves at 6 special wavevectors, in supercells of up to 32 atoms, with the crystal pulled and pushed by up to 0.8%.", "The modes and the stiffness are kept as at 0 K, so above 300 K a real crystal's coefficient usually rises further than these do.", "The full quasi-harmonic approximation, which lets the crystal soften as it swells, is no surer than the first order. Here the full approximation takes each frequency as a straight line in the strain. In our test on seven cubic crystals, a fifth to a third of its rise over the first-order value came from that simplification.", "The listed modes are at the volume of 0 K, and their Grüneisen parameters are for pressure from all sides. A single mode's is less sure than a group's, above all at a low frequency.", "In a metal the axes are much less sure than their mean.", "Left out are defects, melting and other changes of phase, and any anharmonicity beyond the modes' shift with strain.", "The spins are held in their order of 0 K at every temperature, so the change of volume as that order is lost, as in Invar, is left out too, as is their heat capacity.", "In our test the first-order coefficient in plain r²SCAN was 15% too low for Ti, and 11% for Cu.", "Heat's excitation of an ion's low-lying d or f levels isn't calculated, so where such levels are unequally filled the axes can be far off.", "In our test of r²SCAN on magnetic metals, the mean coefficient was 1% too high for Fe, 18% too high for Co, 19% too low for Ni (against values from memory), and 2.4 times the measured one for Cr, which is near its Néel point.", "A mean coefficient is over the directions, and at one temperature unless a range is named. The bulk moduli are Reuss's bound. Those at 0 and 300 K are the static lattice's at those temperatures' volumes, so they have only the softening that comes from swelling. The modes are grouped by frequency, and their Grüneisen parameters are weighted by heat capacity. Those, the thermal pressures and any compliances are at the volume of 0 K with zero-point motion, and the mean coefficient is the thermal pressure over three times the modulus there.", "Wavevectors q are in the reciprocal axes of the conventional cell.", "The values leave out spin–orbit coupling.", "The remaining notes are on the crystal's structure and ground state.", "r²SCAN puts the magnetic metals Cr, Fe and Co too low in energy beside many of their compounds, so one that has been made can seem unstable, most of all where that element is among its competing phases. r²SCAN puts grey tin, the reference for Sn, about 0.1 eV per atom too far below white tin, the metal (against the real difference in Mehl et al., arXiv:2010.07168). So a metal's formation energy can be about 0.1 eV too high for each Sn atom, as our fit to measured intermetallics also finds, with a wide scatter. That changes its energy above the hull only where elemental Sn is a competing phase.", "r²SCAN can give a metal moments that are too large, or that the real one lacks, and can choose the wrong order."], "caution": "Some of these results are doubtful; see the notes after them.", "values": {"mean_linear_expansion_at_300_K_1e-6_per_K": 15.4, "expansion_by_axis_at_300_K_1e-6_per_K": {"a": 22, "b": 22, "c": 1.5}, "thermal_pressure_by_axis_at_300_K_MPa_per_K": {"a": 5.7, "b": 5.7, "c": 3.8}, "compliances_at_0_K_per_TPa": {"S11 + S12": 4.9, "S13": -1.51, "S33": 4.96}, "mean_linear_expansion_by_temperature_1e-6_per_K": {"100 K": 10.8, "200 K": 14.5, "300 K": 15.4, "400 K": 15.8, "500 K": 16.0, "700 K": 16.1, "1000 K": null, "1300 K": null}, "mean_linear_expansion_from_300_to_1000_K_1e-6_per_K": null, "fully_quasi_harmonic_expansion_at_300_K_1e-6_per_K": 17.7, "mean_gruneisen_parameter_at_300_K": 1.9, "mean_frequency_by_third_of_the_modes_cm-1": {"lowest": 96, "middle": 170, "highest": 237}, "gruneisen_parameter_by_third_of_the_modes": {"lowest": 2.3, "middle": 1.9, "highest": 1.5}, "part_of_mean_expansion_by_third_of_the_modes_1e-6_per_K": {"lowest": 6.4, "middle": 5.1, "highest": 3.9}, "thermal_pressure_at_300_K_MPa_per_K": 5.3, "zero_point_swelling_percent_of_volume": 0.54, "volume_at_300_K_Å3_per_atom": 14.38, "density_at_300_K_g_per_cm3": 8.26, "static_bulk_modulus_GPa": 117, "bulk_modulus_at_0_K_GPa": 114, "bulk_modulus_at_300_K_GPa": 109, "heat_capacity_at_constant_pressure_at_300_K_J_per_K_mol_atoms": 24.5, "specific_heat_at_300_K_J_per_g_K": 0.342, "electrons_part_of_heat_capacity_J_per_K_mol_atoms": 0.4, "calculated_wavevectors": [{"at": "q = (1/4, 0, 0)", "percent_of_zone": 12.5, "modes_as_cm-1_and_gruneisen_parameter": [[40, 2.0], [40, 1.1], [74, 2.9], [90, 2.0], [97, 3.3], [103, 1.3], [124, 2.2], [126, 1.5], [128, 1.9], [141, 2.2], [159, 2.3], [162, 1.6], [179, 2.3], [180, 1.75], [200, 1.82], [213, 1.44], [215, 0.87], [221, 1.58], [226, 1.69], [239, 1.77], [240, 1.89], [246, 1.97], [248, 0.95], [256, 1.53]]}, {"at": "q = (1/4, 1/4, 0)", "percent_of_zone": 12.5, "modes_as_cm-1_and_gruneisen_parameter": [[62, 4.8], [66, 1.1], [77, 4.0], [88, 4.4], [91, 1.1], [95, 3.4], [111, 2.4], [124, 1.9], [139, 1.8], [149, 1.9], [158, 2.0], [168, 2.1], [177, 1.88], [179, 2.08], [194, 1.98], [217, 1.88], [221, 1.58], [222, 1.89], [225, 1.25], [227, 1.58], [232, 1.58], [234, 1.94], [245, 1.41], [255, 0.87]]}, {"at": "q = (1/4, 0, 1/4)", "percent_of_zone": 25.0, "modes_as_cm-1_and_gruneisen_parameter": [[56, 1.9], [65, 2.4], [79, 2.3], [103, 2.0], [108, 1.9], [113, 1.4], [125, 1.5], [132, 1.6], [140, 1.7], [146, 2.2], [154, 2.0], [159, 1.9], [177, 1.85], [178, 2.06], [197, 1.82], [198, 1.61], [202, 1.68], [219, 1.29], [237, 1.75], [246, 1.83], [248, 1.22], [251, 1.33], [251, 1.44], [255, 1.84]]}, {"at": "q = (1/4, 1/4, 1/4)", "percent_of_zone": 25.0, "modes_as_cm-1_and_gruneisen_parameter": [[53, 6.5], [64, 3.4], [81, 2.2], [90, 2.5], [117, 2.2], [121, 2.0], [123, 1.8], [131, 2.0], [142, 1.8], [156, 2.0], [158, 2.0], [162, 1.8], [170, 2.08], [177, 2.23], [195, 1.97], [200, 1.66], [201, 1.81], [211, 1.41], [233, 1.76], [239, 1.8], [241, 1.69], [245, 1.78], [251, 0.94], [254, 1.21]]}, {"at": "q = (1/4, 0, 1/2)", "percent_of_zone": 12.5, "modes_as_cm-1_and_gruneisen_parameter": [[76, 2.4], [76, 2.4], [83, 1.8], [83, 1.8], [122, 1.3], [122, 1.3], [135, 1.4], [135, 1.4], [152, 1.8], [152, 1.8], [169, 1.8], [169, 1.8], [172, 1.82], [172, 1.82], [188, 2.06], [188, 2.06], [195, 1.72], [195, 1.72], [247, 1.11], [247, 1.11], [255, 1.59], [255, 1.59], [261, 1.74], [261, 1.74]]}, {"at": "q = (1/4, 1/4, 1/2)", "percent_of_zone": 12.5, "modes_as_cm-1_and_gruneisen_parameter": [[61, 3.7], [61, 3.7], [95, 2.4], [95, 2.4], [113, 1.7], [113, 1.7], [136, 1.7], [136, 1.7], [161, 2.0], [161, 2.0], [165, 1.9], [165, 1.9], [169, 1.8], [169, 1.8], [183, 2.13], [183, 2.13], [200, 1.69], [200, 1.69], [245, 1.5], [245, 1.5], [250, 1.27], [250, 1.27], [254, 1.5], [254, 1.5]]}]}, "measured": ["Measured: volume 13.98 Å³/atom (diffraction)."], "structure": {"cell": {"a": 5.484, "c": 4.351}, "sites": [["Fe", "6h", 0.8493, 0.6986, 0.25], ["Sn", "2c", "1/3", "2/3", 0.25]], "relaxed_in": "r²SCAN", "starting_structure": "a measured one from the Crystallography Open Database"}, "ground_state": {"method": "r²SCAN", "program": "dft", "energy_above_hull_meV_per_atom": 64, "magnetic_order": "ferromagnetic"}, "notes_on_the_results": {"notes": ["As a check, a set that samples the zone more coarsely (2 special wavevectors, in supercells of up to 32 atoms) gives a mean coefficient of 16.6 × 10⁻⁶/K and a mean Grüneisen parameter of 2.05, both at 300 K. Along an axis the two sets' coefficients differ by up to 2.7 × 10⁻⁶/K. Both sets were chosen by the learned potential PET-OMat, which gives 21.9 × 10⁻⁶/K for the mean coefficient at 300 K, on a structure that the potential relaxed and DFT didn't.", "By 1000 K its length along an axis has changed by over 1.7%, beyond which this first-order theory isn't trusted. At face value, and if the crystal stays solid, its mean coefficients in 10⁻⁶/K are 16.2 at 1000 K, 16.2 at 1300 K and an average of 16.0 from 300 to 1000 K, none of which is counted as a result.", "In the coarser set of wavevectors, the Grüneisen parameters of the groups of modes differ by up to 0.39, and their mean frequencies by up to 1%.", "No mode at these wavevectors has a negative Grüneisen parameter.", "In DFT the crystal has no imaginary mode at the wavevectors that were calculated for these numbers, near the volume that zero-point motion gives it. The electrons are smeared by 0.25 eV, which can hide an instability that comes from states near the Fermi level. The crystal is stable throughout the zone in the learned potential PET-OMat, on a structure that the potential relaxed and DFT didn't.", "A separate calculation of its harmonic spectrum, by frozen waves, found no imaginary mode at its own wavevectors."]}, "run_times": {"this_property": ["The learned potential PET-OMat, relaxation, and quasi-harmonic phonons in supercells (8-atom unit cell): 53 s on 4 vCPUs (Intel Xeon).", "r²SCAN single point, 12 runs (8 atoms, 972 k-points, spin-polarised): 22 to 43 s each on 4 vCPUs, summing to 7.3 min.", "r²SCAN single point, 144 runs (32 atoms, spin-polarised): from 54 s (60 k-points) to 4.6 min (72 k-points) on 16 vCPUs, summing to 5.1 h.", "Together these used 83 vCPU-hours."]}}